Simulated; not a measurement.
{"formula": "Ca2RuAl3", "space_group": "R-3m", "property": "optical response and colour of a metal", "method": {"name": "r²SCAN", "program": "dft", "known_error": "In our tests on 21 metals, its reflectance near 633 nm missed the measured one by 4 percentage points in the median, but by 19 to 28 in copper, TiN and AuAl₂, and in an earlier test by 38 in VN."}, "notes": ["The spectrum is that of independent particles, without local fields or spin–orbit coupling. The free electrons' damping isn't calculated, but taken as 0.1 eV. The transitions between bands are smeared by 0.1 eV, and their lifetimes, which would smooth peaks and dips, are left out.", "A reflectance is a flat surface's at normal incidence, and the colour is that of its mirror reflection in daylight. They and ε are means over polarisations. The film is free-standing and has that mean ε, and the sunlight is AM1.5G. The sphere is far smaller than the wavelength, and a value for a range is a mean over photon energy. The dip is the lowest clear local minimum from 390 to 750 nm, and its place is only rough.", "These are the figures of the magnetic order that is given, and can change much with that order. The plasma energy and colour can be far off if the moments are false.", "The lowest plasmon is taken as the first energy at which ε₁ rises through zero with an ε₂ under 2, or under 5 if that zero is sharp. The strongest peak of energy loss can lie far higher. Over 8 eV ε₁ often grazes zero, so the plasmon can be many eV wide, and another zero could have counted. Its energy hasn't been tested against measurement."], "caution": "The crystal's structure or ground state is in some doubt; see the notes after the results.", "structure": {"cell": {"a": 5.559, "c": 13.191}, "sites": [["Ca", "6c", 0, 0, 0.3723], ["Ru", "3a", 0, 0, 0], ["Al", "9d", 0.5, 0, 0.5]], "relaxed_in": "r²SCAN", "starting_structure": "a calculated one from the Alexandria database"}, "values": {"unscreened_plasma_energy_of_free_electrons_eV": 4.12, "least_unscreened_plasma_energy_over_polarisations_eV": 3.86, "polarisation_of_plasmon_and_onset": "along c", "lowest_plasmon_eV": 14.36, "interband_onset_eV": null, "reflectance_percent": {"450 nm": 56, "550 nm": 56, "633 nm": 55, "650 nm": 54}, "permittivity_at_633_nm": {"ε1": -2.3, "ε2": 19}, "dip_in_reflectance": {"wavelength_nm": 720, "reflectance_percent": 52}, "interband_ε2": {"0.5 eV": 62, "0.75 eV": 35, "1 eV": 26, "1.25 eV": 22, "1.5 eV": 19, "2 eV": 19, "3 eV": 9.8, "5 eV": 7.1}, "plasmonic_quality_−ε1/ε2_at_633_nm": 0.12, "colour_CIELAB": {"L*": 80, "a*": -1, "b*": 1, "C*": 1}, "sunlight_absorbed_by_an_opaque_piece_percent": 41, "daylight_through_a_10_nm_film_percent": 26, "width_of_hyperbolic_range_eV": 0.0, "absorption_of_a_small_sphere_in_water_um2_per_um3": {"400 to 700 nm": 19, "700 to 1350 nm": 6.8}, "mean_interband_ε2_from_800_to_2500_nm": 30}, "ground_state": {"method": "r²SCAN", "program": "dft", "energy_above_hull_meV_per_atom": 107, "magnetic_order": "ferromagnetic"}, "notes_on_the_results": {"notes": ["The free electrons' plasma energy is 4.12 eV (3.9 across c and 4.6 along c). The plasmon is given for light polarised along c, where the crystal conducts best. That polarisation's ε₁ first rises through zero at 4.47 eV, but with an ε₂ of 4.6 that is too damped to count as a plasmon. With such a loss a zero counts only if its width is under a fifth of its energy, and this one's width is 3.11 eV. The lowest zero that is sharp, or has little loss, is the plasmon at 14.36 eV.", "Up to 8 eV, the mean ε₂ of the transitions between bands has local peaks of 7.2 at 5.0 eV and 6.1 at 6.9 eV. For light polarised along c, the ε₂ of the transitions between bands is already over 1 at 0.3 eV, the lowest energy that is looked at, so no onset is given. A clear window, in which it stays under 1 just above the plasmon, is looked for only where the plasmon lies under 5 eV.", "At 633 nm, by axis, ε is 1.7 + 18i across c and −10 + 23i along c. Depending on the polarisation, it reflects 50% across c and 65% along c, a contrast of 15 points.", "Between 0.5 and 5 eV, a small sphere of it in water absorbs with its most prominent peak at 4.13 eV, where its cross-section for each volume is 76 μm² per μm³ and ε is −1.3 + 4.5i for the polarisation that absorbs most. The sphere's plasmon needs ε₁ near −3.5 and a small ε₂.", "From 5.37 eV to 6.12 eV, ε₁ is negative for one polarisation and positive for another, and that is the widest of several such stretches. But to count as hyperbolic it has to be larger in size than ε₂ in both, and no such range is 0.05 eV wide. Within that stretch it comes nearest at 5.52 eV, where ε is −2.4 + 5.5i across c and 0.48 + 5.5i along c.", "The remaining notes are on the crystal's structure and ground state.", "DFT often gives a metal weak moments that the real one lacks, so this one's may not be real.", "The ground state leaves out spin–orbit coupling, which is strong on Ru, and can change or remove the moments, and with them the order and any gap."]}, "run_times": {"this_property": ["r²SCAN single point with independent-particle optics (6 atoms, 9×9×9 k-mesh, 74 bands, k·p interpolation between the k-points, spin-polarised): 2.0 min on 4 vCPUs (Intel Xeon)."]}}